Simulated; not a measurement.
{"formula": "SrTm2S4", "space_group": "Pnma", "property": "band gap under pressure", "method": {"name": "r²SCAN, from cells of slightly less and more volume with the shape and atoms relaxed, at 0 K", "program": "our DFT code", "known_error": "In our tests of r²SCAN on nine mostly stiff crystals without moments, the gap's dE/d ln V was on average 1.0 eV from the measured one and its dE/dP 7 meV per GPa, though a soft crystal's error per GPa can be many times that; none of those tests used our PAW files with 4f in the core."}, "notes": ["With 4f held in the core, the band edges are those of the other electrons, and the real crystal may have a 4f level between them.", "The remaining notes are on the crystal's structure and ground state.", "Tm is calculated as trivalent, with its 4f electrons held in the core, so their moment and levels are left out. Its PAW file is pslibrary's, regenerated with an added f projector that was set by agreement with VASP.", "Tm's empty 4f level may really lie below the conduction band, and narrow the gap.", "The gap in r²SCAN is usually too narrow, unless a real 4f level lies inside it."], "values": {"gap_slope_with_pressure_meV_per_GPa": -45.6, "gap_slope_with_log_volume_eV": 3.12, "least_direct_gap_slope_with_log_volume_eV": 3.12, "hydrostatic_bulk_modulus_GPa": 68.5}, "structure": {"cell": {"a": 11.948, "b": 3.932, "c": 14.167}, "sites": [["Sr", "4c", 0.2409, 0.25, 0.163], ["Tm", "4c", 0.0639, 0.25, 0.3894], ["Tm", "4c", 0.082, 0.25, 0.9001], ["S", "4c", 0.0869, 0.25, 0.5769], ["S", "4c", 0.2944, 0.25, 0.8302], ["S", "4c", 0.373, 0.25, 0.5276], ["S", "4c", 0.4745, 0.25, 0.2841]], "relaxed_in": "r²SCAN", "starting_structure": "a calculated one from the Materials Project"}, "ground_state": {"method": "r²SCAN", "program": "our DFT code", "energy_above_hull_meV_per_atom": 0, "band_gap_eV": 2.21, "magnetic_order_without_4f_moments": "none"}, "notes_on_the_results": {"notes": ["With 2% less and more volume (steps of 0.02 in ln V), and the shape and atoms relaxed, the pressure changes by +1.42 and −1.32 GPa, which is a bulk modulus of 68.5 GPa. Each 1% of volume changes a by 0.44%, b by 0.28% and c by 0.27%.", "The r²SCAN gap changes by −65 meV when squeezed and by +60 meV when stretched, so dE/d ln V is 3.12 eV and dE/dP is −45.6 meV per GPa.", "The gap stays direct, so the least direct gap has nearly the same slope."]}, "run_times": {"this_property": ["Our DFT code, r²SCAN relaxation in a fixed cell, 6 runs (28 atoms, 56 k-points): from 33 s to 48 s (both of those: 4 steps) on 16 vCPUs (AMD EPYC), summing to 4.0 min.", "Our DFT code, r²SCAN single point with band energies, 3 runs (28 atoms): from 13 s (20 k-points, bands at 14 k-points) to 18 s (12 k-points, bands at 27 k-points) on 16 vCPUs (AMD EPYC), summing to 45 s.", "Together these used 75 vCPU-minutes."]}}